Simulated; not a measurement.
{"property": "adsorption energy", "adsorbate": "SiF4", "adsorbate_name": "silicon tetrafluoride", "adsorbate_formula": "F4Si", "surface": "bare Mo(110)", "series": ["Adsorption of the compounds SiX4 on bare Mo(110), changing the ligands", "Adsorption of the compounds MF4 on bare Mo(110), changing the central atom M", "Adsorption of SiF4 on the close-packed faces of bare metals, changing the metal", "Adsorption of SiF4 on the metals, nitrides and oxides that meet in selective deposition, changing the surface"], "definition": "The energy of the slab with one adsorbate, less those of the relaxed clean slab and the free adsorbate, so that a negative one means binding. It has no zero-point, thermal or spin–orbit term.", "method": "Plane-wave PAW DFT, with a dipole correction and Gaussian smearing of 0.2 eV, extrapolated to none. r²SCAN+rVV10 relaxed the slabs at a cutoff of 570 eV with a Γ-centred 3×3 mesh. rev-vdW-DF2 and vdW-DF2 each relaxed the lowest structure and its references again, with no search of its own (so a looser form may be lower in it) and with the slab scaled to its own lattice, at 510 eV (570 for vdW-DF2). The free adsorbate is in a box, at Γ with 0.01 eV of smearing. The DFT code's cutoffs are the middle of a smooth edge, and its single points have its search for lower electronic states. The slab's runs have no spin.", "slab": "The slab was cut from the bulk crystal, with 4 atomic layers. The lowest 2 are held at the bulk's places. Its cell has 64 Mo, and one adsorbate on one side, which is 0.89 per nm².", "search": "The learned potential PET-MAD with D3 and another learned potential proposed poses from 208 starts and 48 further moves. DFT took a few steps in 13 trials, and went on to relax 6. The search was for the whole molecule, and didn't look for its reactions, whose products may lie much lower. Starts were put in contact, so a barrier may lie between the gas and a structure here.", "known_errors": "Against 16 measured energies of NH₃ and small organic molecules on Cu, Ag, Au and Pt, r²SCAN+rVV10 failed our check. It missed them by 0.22 eV on average (31% of their mean), always binding too strongly, and changes between like cases by 0.22 eV (42%). The other methods' errors in the energies were 11% in rev-vdW-DF2, 34% in vdW-DF2 and 55% in RPBE (4 cases). None of those adsorbates had F or Si. Against the RPA on its own structures, on Cu, Ru, Mo and TiN, r²SCAN+rVV10 bound molecules more strongly by 0.42 eV on average (44%, in 38 cases), and atoms and radicals by 0.45 eV (12%, in 17). rev-vdW-DF2 did so by 21% and 13%. In 70 random cases, two searches that were at least as thorough as this one differed by over 0.05 eV in five (by up to 1.2 eV, or about 50%), and in a sixth only one of them found a minimum with the molecule whole. So a lower structure is missed in a few per cent or more. In 25 cases, 1.3 to 2 times the area moved the energy by 0.02 eV on average (1%), and 0.19 at most. On ten metallic faces two more held layers moved CO's and O's energies by 0.06 eV on average (2%), and by 0.13 at most.", "adsorption_energy_eV": {"r²SCAN+rVV10": -0.59, "rev-vdW-DF2": -0.37, "vdW-DF2": 0.04}, "agreement": "The functionals disagree on the sign, which is negative only in r²SCAN+rVV10 and rev-vdW-DF2. They span 0.63 eV, or 107% of r²SCAN+rVV10's value.", "lower_product_from_another_start": {"about": "So in r²SCAN+rVV10 the whole adsorbate is at best metastable. The barrier to this wasn't calculated and may be high, and other products may lie lower.", "binding": "It is split into F3Si (bonded to the surface's Mo) and F (bonded to the surface's Mo). Within the adsorbate 1 Si–F bond opened.", "energy_from_the_same_zero_eV": {"r²SCAN+rVV10": -1.42, "rev-vdW-DF2": -1.2, "vdW-DF2": -0.91}}, "in_r²SCAN+rVV10": {"geometry": {"about": "A bond here is a distance within 0.4 Å of the sum of two covalent radii, or 0.3 Å with H.", "binding": "3 of its F are each bonded to 1 Mo of the surface.", "bonds_to_the_surface": {"adsorbate F (which had bonds to 1 Si) to surface Mo": {"ang": [2.19, 2.19, 2.44], "bond_index_ICOBI": [0.21, 0.21, 0.12]}}, "height_of_its_lowest_F_over_the_outermost_Mo_ang": 2.23, "its_most_changed_bonds_free_and_adsorbed_ang": {"Si–F": [[1.559, 1.735], [1.559, 1.735], [1.559, 1.653], [1.559, 1.585]]}, "largest_move_in_the_slab_but_for_H_ang": {"Mo": 0.09}, "shortest_distance_to_its_periodic_images_ang": 8.58}, "parts_of_the_energy_eV": {"straining_the_slab": 0.12, "straining_the_adsorbate": 3.71, "joining_the_two_in_those_shapes": -4.42}, "rVV10's_term_within_the_whole_eV": -0.36, "bader_charges_e": {"net_on_the_adsorbate's_atoms": -1.03, "at_its_closest_bonds_before_and_after": {"adsorbate F (which had bonds to 1 Si)": [-0.85, -0.85], "surface Mo": [-0.07, 0.23]}}, "dipole_of_the_free_adsorbate_debye": 0.0, "work_function_clean_and_covered_eV": [4.74, 5.15], "d_band_centre_of_the_clean_site_from_the_fermi_level_eV": {"Mo": -0.22}, "vibrations": {"about": "Harmonic and unscaled. The slab is fixed but for atoms bonded to the adsorbate (unless 6.5 or more times as heavy as their partner), so some modes are partly the slab's. The zero-point change is with all of it fixed. The adsorbed list has only modes with over 12% of their kinetic energy on the adsorbate. Modes against the surface are rough, and those under 100 cm⁻¹ aren't listed.", "free_per_cm": [1028, 1026, 1025, 790, 381, 380, 380, 260, 259], "adsorbed_per_cm": [908, 699, 629, 480, 451, 444, 351, 302, 256, 229, 206, 164, 164, 142, 131, 112], "change_of_zero_point_energy_on_adsorption_eV": -0.02}, "other_relaxed_structures": [{"binding": "No atom of it is within bonding distance of the surface, and it has no ordinary hydrogen bond.", "energy_from_the_same_zero_eV": -0.34}], "structure": {"about": "In Å, from the slab's nearest atom, with z along the outward normal.", "cell_ang": [[10.891, 0.0, 0.0], [-3.63, 10.268, 0.0], [0.0, 0.0, 24.0]], "adsorbate": ["Si -0.77 -1.45 2.19", "F 0.25 -0.04 2.17", "F 0.57 -2.39 2.38", "F -1.39 -1.00 3.58", "F -1.75 -2.88 2.17"], "nearest_atoms_of_the_slab": ["Mo 0.00 0.00 0.00", "Mo -1.87 -2.65 0.00", "Mo 0.96 -2.66 -0.01", "Mo -2.72 -0.06 -0.05", "Mo -0.91 -5.22 -0.08", "Mo 2.75 -0.05 -0.08", "Mo -0.92 2.53 -0.07", "Mo -4.57 -2.62 -0.07", "Mo -3.64 -5.20 -0.08", "Mo 1.82 2.52 -0.08"]}}, "as_the_other_functionals_relaxed_it": {"rev-vdW-DF2": {"lattice_longer_by_percent": 0.1, "bond_from_its_F_to_Mo_ang": 2.2}, "vdW-DF2": {"lattice_longer_by_percent": 2.7, "binding": "2 of its F are each bonded to 1 Mo of the surface.", "bond_from_its_F_to_Mo_ang": 2.25}}, "orbital_levels_from_the_vacuum_eV": {"about": "An empty level within 1.2 eV of the vacuum is left out.", "r²SCAN+rVV10": {"free_adsorbate": {"highest_filled": -11.15}}}, "runs_below": "They are those on the slab with its adsorbate, and any that ran out of memory. The references' had like inputs, and are left out with their warnings. The first steps were stopped after six on purpose, which the DFT code can call a failure.", "run_times": ["relaxations with a learned potential, and not DFT (69 atoms): 16 s on one shared H100.", "search for poses with the learned potential PET-MAD-S 1.6.0 and D3 (69 atoms): 926 s on 16 vCPUs (AMD EPYC).", "r²SCAN+rVV10 first steps from several poses in the DFT code, 4 runs (69 atoms): 870 to 1,727 s each on 8 vCPUs (AMD EPYC).", "r²SCAN+rVV10 relaxation, 3 runs (69 atoms): 319 to 1,006 s each on 8 vCPUs (AMD EPYC, Intel Xeon).", "r²SCAN+rVV10 forces at displaced structures, for vibrations, in the DFT code (69 atoms): 6,585 s on 8 vCPUs (AMD EPYC).", "r²SCAN+rVV10 single point, 3 runs (69 atoms): 463 to 823 s each on 8 vCPUs (AMD EPYC).", "rev-vdW-DF2 relaxation, 2 runs (69 atoms): 319 to 328 s each on 8 vCPUs (AMD EPYC).", "rev-vdW-DF2 single point, 2 runs (69 atoms): 121 to 141 s each on 8 vCPUs (AMD EPYC).", "vdW-DF2 relaxation, 2 runs (69 atoms): 485 to 830 s each on 8 vCPUs (AMD EPYC).", "vdW-DF2 single point, 2 runs (69 atoms): 139 to 154 s each on 8 vCPUs (AMD EPYC)."]}